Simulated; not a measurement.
{"defect": "N in place of O", "place": "1.5 Å from the electrode's outer plane at interface 1", "stack": "orthorhombic Hf₀.₅Zr₀.₅O₂ between TiN(111) electrodes with 5.6 more O per nm²", "series": ["N in place of O, in a stack of orthorhombic Hf₀.₅Zr₀.₅O₂ between TiN(111) electrodes with 5.6 more O per nm², by its depth", "Impurities in place of O at interface 1, in a stack of orthorhombic Hf₀.₅Zr₀.₅O₂ between TiN(111) electrodes with 5.6 more O per nm², by the element", "N in place of O at the interface, for orthorhombic Hf₀.₅Zr₀.₅O₂ between electrodes, by the electrode"], "model": "The clean cell has 374 atoms and an area of 160 Å², with sides of 15.2 and 10.5 Å. It repeats the electrode and the oxide with no vacuum, so it's a shorted capacitor with two interfaces, whose outer planes of metal are 18.1 Å apart. The electrode is 7 atomic planes of rock-salt TiN(111), ending in Ti. It's strained by +1.6% and +1.3% in the plane, to fit the oxide, which has r²SCAN's lattice. The oxide has 9 O atoms beyond its formula for each interface. Its interior is polarised across the layers, from interface 2 towards interface 1, and its planes of Hf and Zr alternate. From interface 1 to 2, its planes of 12 cations have 20, 24, 25, 24, 24, 24 and 21 O atoms before, between and after them. The oxide's first layer at interface 1 is polarised the other way, which makes a head-to-head wall about 5 Å in, with an extra O atom. The learned potential PET-MAD annealed its faces from 2200 K, with springs that kept the electrode whole and the layers from mixing. r²SCAN took the lowest of 3 such stacks, tried 14 local disturbances on it (none of the last round lowered it by over 0.06 eV), and relaxed its atoms and period. It is one model, and a real interface has many structures. The Zr atoms at the head-to-head wall can trap electrons, which then count in the charge state of a defect beside them.", "method": "Plane-wave PAW DFT, with waves that fade out about a cutoff of 510 eV and end at 561, a shifted 2×2×1 k-mesh and 0.2 eV of Gaussian smearing, extrapolated to none. The meta-GGA r²SCAN relaxed all the atoms. The screened hybrid HSE06, the meta-GGA LAK and the GGA PBEsol are single points on its structures. Each functional's last run had a search for lower electronic states, and a free spin unless a note says otherwise. A hybrid gives the oxide the widest gap of these, and is the least suited to the metal. The learned potential PET-MAD relaxed 11 starts at this site. r²SCAN relaxed 1 of the resulting forms. Before r²SCAN's lowest form was chosen, another learned potential relaxed 64 distortions of the best so far, and r²SCAN relaxed 1 of the new forms that it gave. The lattice is the clean stack's. Every formation energy includes r²SCAN's step to a 4×4×1 mesh, which is −0.01 eV. The oxide's band edges are its bulk's in the same functional, lined up by the potential at its inner atoms. The cell is neutral, so any charge on the defect comes from the electrodes, whose Fermi level sets it. Every value is for this cell's 6.3 × 10¹³ defects per cm², with no correction to a lone defect. Inside the oxide that density favours smaller charges, lowers a positive defect's levels and raises a negative one's. No value has vibrations or temperature.", "known_errors": "Against 10 measured barriers for electrons, in stacks with stoichiometric interfaces, HSE06 was 1.34 eV off on average (42% of their size), mostly too low. That failed our check, as it did no better between like cases than predicting no change. Against 8 measured barriers for electrons, in stacks with oxidised interfaces, HSE06 was 0.80 eV off on average (25% of their size), mostly too low. That failed our check, as it did no better between like cases than predicting no change. A defect's shift of the barrier had the measured sign in 9 of 9 cases in HSE06, as a median over sites, though 7 of those medians were under 0.1 eV. No formation energy or size of a shift was checked. Where this model's barriers differ from a real gate's, a defect inside the oxide can take another charge there, and its energy differs by about its charge times that. In r²SCAN, doubling the cell's area (at one k-point) lowered the formation energies of charged defects inside the oxide by 0.07 to 0.21 eV in HfO₂ (four cases, averaging 3.5% of their mean size) and by 0.4 to 0.5 eV in SiO₂ (three, 23%). It moved two in amorphous Al₂O₃ by −0.1 and +0.7 eV, the second of which had rebuilt the small cell's glass, and two at an interface by up to 0.06 eV. A harder search, from other random starts, agreed within 0.02 eV in 22 of 23 sampled cases, and lowered one O vacancy in a glass by 1.4 eV (23%). Both used only PET-MAD. Further starts from another learned potential lowered 5 of 50 cases by over 0.1 eV, by a median of 0.4 eV (19%) and up to 4.8, and the method says whether this case had those. No search annealed, so a lower form can still be missed, above all in a glass.", "notes": ["In LAK, r²SCAN and PBEsol the oxide's inner atoms hold a little charge at the Fermi level, in the tails of the electrode's states or in states of their own.", "The clean oxide has filled states of its own in its gap, 1.1 eV under the Fermi level in r²SCAN.", "With a free spin HSE06 makes a false magnet of this electrode (0.19 μB on its average atom), so its values here have no spin."], "conventions": "A formation energy exchanges atoms with N₂ molecules and O₂ molecules. Edges and peaks count from the Fermi level, and the near atoms' places from the defect, with z rising through the oxide from interface 1 to 2. The barrier runs from the Fermi level to the oxide's conduction edge. The bands' shift fades towards a far electrode because the two are shorted. The barrier's shift follows that of the bands back to the nearer interface, and a positive one raises the electrode's effective work function. A peak is one in the density of Kohn–Sham states on the oxide's atoms near the defect, between −5 and +2.8 eV, and isn't a charge transition level. An orbital of both spins that lay wholly on those atoms would count as two states.", "the_site_in_the_clean_stack_in_r²SCAN": [{"atom": "O146", "bonds_angstrom": ["Hf 2.10", "Ti 2.16", "Ti 2.31", "Hf 2.35", "Ti 2.39"], "bader_charge": -1.44}], "formation_energy_eV": {"HSE06": 1.49, "LAK": 1.61, "r²SCAN": 1.62, "PBEsol": 1.64}, "electron_barrier_of_the_clean_interface_eV": {"HSE06": 0.32, "LAK": 0.12, "r²SCAN": 0.15, "PBEsol": 0.09}, "shift_of_that_barrier_eV": {"HSE06": 0.12, "LAK": 0.08, "r²SCAN": 0.08, "PBEsol": 0.06}, "agreement_of_the_functionals": {"formation_energy": "the same sign in all, with a spread of 0.15 eV, or 9% of its mean size", "shift_of_the_barrier": "the same sign in all, with a spread of 0.06 eV, or 71% of its mean size"}, "relaxed_structure": {"r²SCAN": {"bonds_angstrom": {"N375": {"Ti127": 2.08, "Hf159": 2.09, "Ti131": 2.23, "Hf157": 2.25, "Ti128": 2.26}}, "largest_move_of_a_host_atom_angstrom": {"within 5 Å": 0.11, "beyond": 0.04}, "near_atoms_angstrom": {"N375": [0.0, 0.0, 0.0], "Ti127": [-1.34, -0.67, -1.44], "Hf159": [1.3, 0.9, 1.36], "Ti131": [1.59, -0.76, -1.37], "Hf157": [-1.16, -1.27, 1.44], "Ti128": [0.1, 1.79, -1.37], "O182": [-0.07, 0.04, 2.81], "O361": [-1.4, -2.44, -0.25], "O145": [-2.96, 0.21, -0.21], "N106": [0.13, -1.65, -2.53], "O360": [3.07, -0.03, -0.02], "N107": [-1.38, 1.04, -2.58], "N111": [1.65, 0.98, -2.49], "O357": [1.84, 2.61, 0.01], "O359": [-1.4, 2.86, -0.24], "O148": [1.83, -2.67, 0.01], "O175": [2.19, -0.69, 2.43]}}}, "other_minima_without_the_electronic_search": {"r²SCAN": [{"eV_higher": 1.17, "bonded_to": "three Ti and two Hf"}]}, "electrons": {"HSE06": {"oxide_edges_nearest_the_defect_in_the_clean_stack_eV": {"valence": -5.24, "conduction": 0.32}, "those_edges_as_the_layer_of_defects_shifts_them_eV": {"valence": -5.17, "conduction": 0.4}, "peaks_that_it_adds_in_that_gap": "none found", "bader_electrons_gained_by_the_electrode": -0.41, "bader_charges": {"N375": -1.87, "Ti127": 1.81, "Hf159": 2.64, "Ti131": 1.79, "Hf157": 2.57, "Ti128": 1.76}, "their_changes_from_the_clean_stack": {"Ti127": 0.01, "Hf159": -0.08, "Ti131": 0.01, "Hf157": 0.0, "Ti128": 0.01}, "shift_of_the_oxide's_bands_eV_by_distance_from_that_interface": {"4 Å": 0.08, "7 Å": 0.08, "9 Å": 0.06, "12 Å": 0.04, "15 Å": 0.02}}, "LAK": {"oxide_edges_nearest_the_defect_in_the_clean_stack_eV": {"valence": -4.46, "conduction": 0.12}, "those_edges_as_the_layer_of_defects_shifts_them_eV": {"valence": -4.41, "conduction": 0.17}, "peaks_that_it_adds_in_that_gap": "none found", "bader_electrons_gained_by_the_electrode": -0.41, "bader_charges": {"N375": -1.9, "Ti127": 1.84, "Hf159": 2.66, "Ti131": 1.81, "Hf157": 2.58, "Ti128": 1.78}, "their_changes_from_the_clean_stack": {"Ti127": 0.01, "Hf159": -0.07, "Ti131": 0.02, "Hf157": 0.0, "Ti128": 0.02}, "spin_on_the_near_atoms_muB": 0.0, "shift_of_the_oxide's_bands_eV_by_distance_from_that_interface": {"4 Å": 0.05, "7 Å": 0.05, "9 Å": 0.04, "12 Å": 0.03, "15 Å": 0.02}}, "r²SCAN": {"oxide_edges_nearest_the_defect_in_the_clean_stack_eV": {"valence": -4.3, "conduction": 0.15}, "those_edges_as_the_layer_of_defects_shifts_them_eV": {"valence": -4.25, "conduction": 0.2}, "peaks_that_it_adds_in_that_gap": "none found", "bader_electrons_gained_by_the_electrode": -0.38, "bader_charges": {"N375": -1.84, "Ti127": 1.78, "Hf159": 2.6, "Ti131": 1.76, "Hf157": 2.52, "Ti128": 1.73}, "their_changes_from_the_clean_stack": {"Ti127": 0.01, "Hf159": -0.07, "Ti131": 0.01, "Hf157": 0.0, "Ti128": 0.01}, "spin_on_the_near_atoms_muB": 0.0, "shift_of_the_oxide's_bands_eV_by_distance_from_that_interface": {"4 Å": 0.05, "7 Å": 0.06, "9 Å": 0.04, "12 Å": 0.03, "15 Å": 0.02}}, "PBEsol": {"oxide_edges_nearest_the_defect_in_the_clean_stack_eV": {"valence": -3.78, "conduction": 0.09}, "those_edges_as_the_layer_of_defects_shifts_them_eV": {"valence": -3.74, "conduction": 0.13}, "peaks_that_it_adds_in_that_gap": "none found", "bader_electrons_gained_by_the_electrode": -0.34, "bader_charges": {"N375": -1.73, "Ti127": 1.68, "Hf159": 2.48, "Ti131": 1.67, "Hf157": 2.4, "Ti128": 1.64}, "their_changes_from_the_clean_stack": {"Ti127": 0.0, "Hf159": -0.08, "Ti131": 0.01, "Hf157": 0.0, "Ti128": 0.01}, "spin_on_the_near_atoms_muB": 0.0, "shift_of_the_oxide's_bands_eV_by_distance_from_that_interface": {"4 Å": 0.04, "7 Å": 0.04, "9 Å": 0.03, "12 Å": 0.02, "15 Å": 0.01}}}, "run_times": ["search of the defect's forms with the learned potential PET-MAD (374 atoms): 259 s on 16 vCPUs (AMD EPYC).", "relaxation with r²SCAN, 3 runs (374 atoms): 123 to 856 s each on 32 vCPUs (AMD EPYC).", "single point with r²SCAN, 4 runs (374 atoms): 684 to 1,537 s each on 32 vCPUs (AMD EPYC).", "relaxations with a learned potential, and not DFT (374 atoms): 14 s on one shared H100.", "single point with HSE06, 2 runs (374 atoms): 148 to 2,319 s each on one H200.", "single point with HSE06 (374 atoms): 146 s on one H100.", "single point with LAK, 2 runs (374 atoms): 1,137 to 1,714 s each on 32 vCPUs (AMD EPYC).", "single point with PBEsol, 2 runs (374 atoms): 508 to 1,017 s each on 32 vCPUs (AMD EPYC)."]}